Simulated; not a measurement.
{"formula": "Zn3MoN4", "space_group": "Pmn2_1", "property": "electronic permittivity and Born charges", "method": {"name": "HSE06 perturbation theory, with the ions held, on the structure from r²SCAN", "program": "dft", "known_error": "In our tests of HSE06 on 19 crystals without moments, the electronic permittivity was typically 2% from the measured one, and at worst 35% too low."}, "notes": ["The indices and the reflectance, at normal incidence, hold well below the gap and above the vibrations, and the polarisability is by Clausius and Mossotti's relation. A single permittivity is a mean over directions, and the single index and the reflectance follow from the mean electronic permittivity. The principal indices are listed lowest first, and the birefringence is their spread.", "Tensors have x along a and y in the plane of a and b, and a Born tensor is that of the atom at its site's listed position, with a row for each direction of the field. An element's sites are numbered in the structure's order.", "The structure's stability wasn't tested in HSE06.", "The remaining notes are on the crystal's structure and ground state.", "The gap in r²SCAN is typically 20 to 30% too narrow, by our tests."], "structure": {"cell": {"a": 6.499, "b": 5.623, "c": 5.296}, "sites": [["Zn", "2a", 0, 0.1669, 0], ["Zn", "4b", 0.2486, 0.3323, 0.4989], ["Mo", "2a", 0, 0.8299, 0.5], ["N", "2a", 0, 0.1429, 0.6162], ["N", "2a", 0, 0.8289, 0.1504], ["N", "4b", 0.2368, 0.6735, 0.6157]], "relaxed_in": "r²SCAN", "starting_structure": "a calculated one from the Materials Project"}, "values": {"electronic_permittivity": 6.4, "refractive_index": 2.53, "principal_refractive_indices": [2.482, 2.524, 2.585], "birefringence": 0.103, "reflectance_below_the_gap": 0.188, "electronic_polarisability_Å3_per_formula_unit": 14.9, "electronic_permittivity_tensor": [[6.37, 0, 0], [0, 6.16, 0], [0, 0, 6.68]], "born_charges_e": [{"site": "Zn1", "mean": 2.23, "tensor": [[2.76, 0, 0], [0, 1.56, 0.2], [0, -0.66, 2.36]]}, {"site": "Zn2", "mean": 2.26, "tensor": [[1.88, -0.26, -0.41], [0.41, 2.57, 0.08], [0.49, -0.32, 2.33]]}, {"site": "Mo", "mean": 4.26, "tensor": [[4.34, 0, 0], [0, 3.74, 0], [0, 0.07, 4.7]]}, {"site": "N1", "mean": -2.63, "tensor": [[-1.69, 0, 0], [0, -4.01, -0.8], [0, -0.96, -2.18]]}, {"site": "N2", "mean": -2.74, "tensor": [[-1.64, 0, 0], [0, -1.39, -0.02], [0, -0.06, -5.19]]}, {"site": "N3", "mean": -2.83, "tensor": [[-3.77, 1.31, -0.85], [0.79, -2.52, 0.43], [-0.86, 0.4, -2.18]]}]}, "ground_state": {"method": "r²SCAN", "program": "dft", "energy_above_hull_meV_per_atom": 0, "magnetic_order": "none"}, "notes_on_the_results": {"notes": ["The field's k-mesh was a little too coarse. So the response is corrected by two thirds of the change that r²SCAN shows from that mesh to a converged one, since HSE06's electronic permittivity changed by about that share in our tests. Uncorrected, its mean is 6.29."]}, "run_times": {"this_property": ["HSE06 single point (16 atoms, 24 k-points): 25 s on 16 vCPUs (AMD EPYC).", "HSE06 DFPT permittivity and Born charges with their ground state (16 atoms, 24 k-points): 4.9 min on 16 vCPUs (AMD EPYC).", "r²SCAN DFPT permittivity and Born charges with their ground state (16 atoms, 24 k-points): 73 s on 4 vCPUs (AMD EPYC).", "r²SCAN DFPT permittivity and Born charges with their ground state (16 atoms, 96 k-points, 384-point k-mesh for the field's response in a reduced basis): 4.1 min on 16 vCPUs (Intel Xeon).", "Together these used 2.6 vCPU-hours."]}}